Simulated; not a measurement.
{"formula": "TaIr2Zn", "space_group": "I4/mmm", "property": "optical response and colour of a metal", "method": {"name": "r²SCAN", "program": "dft", "known_error": "In our tests on 21 metals, its reflectance near 633 nm missed the measured one by 4 percentage points in the median, but by 19 to 28 in copper, TiN and AuAl₂, and in an earlier test by 38 in VN."}, "notes": ["The spectrum is that of independent particles, without local fields or spin–orbit coupling. The free electrons' damping isn't calculated, but taken as 0.1 eV. The transitions between bands are smeared by 0.1 eV, and their lifetimes, which would smooth peaks and dips, are left out.", "A reflectance is a flat surface's at normal incidence, and the colour is that of its mirror reflection in daylight. They and ε are means over polarisations. The film is free-standing and has that mean ε, and the sunlight is AM1.5G. The sphere is far smaller than the wavelength, and a value for a range is a mean over photon energy. The dip is the lowest clear local minimum from 390 to 750 nm, and its place is only rough.", "The lowest plasmon is taken as the first energy at which ε₁ rises through zero with an ε₂ under 2, or under 5 if that zero is sharp. The strongest peak of energy loss can lie far higher. Over 8 eV ε₁ often grazes zero, so the plasmon can be many eV wide, and another zero could have counted. Its energy hasn't been tested against measurement."], "values": {"unscreened_plasma_energy_of_free_electrons_eV": 5.63, "least_unscreened_plasma_energy_over_polarisations_eV": 2.99, "polarisation_of_plasmon_and_onset": "along c", "lowest_plasmon_eV": 18.12, "interband_onset_eV": null, "reflectance_percent": {"450 nm": 50, "550 nm": 50, "633 nm": 49, "650 nm": 49}, "permittivity_at_633_nm": {"ε1": 17, "ε2": 18}, "dip_in_reflectance": {"wavelength_nm": 500, "reflectance_percent": 49}, "interband_ε2": {"0.5 eV": 3.5, "0.75 eV": 4.7, "1 eV": 6.8, "1.25 eV": 10, "1.5 eV": 13, "2 eV": 18, "3 eV": 25, "5 eV": 14}, "colour_CIELAB": {"L*": 76, "a*": 0, "b*": -1, "C*": 1}, "sunlight_absorbed_by_an_opaque_piece_percent": 44, "daylight_through_a_10_nm_film_percent": 20, "width_of_hyperbolic_range_eV": 1.04, "absorption_of_a_small_sphere_in_water_um2_per_um3": {"400 to 700 nm": 9.3, "700 to 1350 nm": 3.1}, "mean_interband_ε2_from_800_to_2500_nm": 7.6}, "structure": {"cell": {"a": 4.092, "c": 7.081}, "sites": [["Ta", "2a", 0, 0, 0], ["Ir", "4d", 0, 0.5, 0.25], ["Zn", "2b", 0, 0, 0.5]], "relaxed_in": "r²SCAN", "starting_structure": "a calculated one from the Alexandria database"}, "ground_state": {"method": "r²SCAN", "program": "dft", "energy_above_hull_meV_per_atom": 0, "magnetic_order": "none"}, "notes_on_the_results": {"notes": ["The free electrons' plasma energy is 5.63 eV (3.0 across c and 8.8 along c). The plasmon is given for light polarised along c, where the crystal conducts best. That polarisation's ε₁ first rises through zero at 1.95 eV, but with an ε₂ of 9.3 that is too damped to count as a plasmon. The lowest zero that is sharp, or has little loss, is the plasmon at 18.12 eV.", "Up to 8 eV, the mean ε₂ of the transitions between bands has a local peak of 27 at 3.4 eV. For light polarised along c, the ε₂ of the transitions between bands is already over 1 at 0.3 eV, the lowest energy that is looked at, so no onset is given. A clear window, in which it stays under 1 just above the plasmon, is looked for only where the plasmon lies under 5 eV.", "At 633 nm, by axis, ε is 25 + 23i across c and 0.12 + 9.4i along c. Depending on the polarisation, it reflects 53% across c and 41% along c, a contrast of 12 points.", "Between 0.5 and 5 eV, a small sphere of it in water absorbs with its most prominent peak at 1.81 eV, where its cross-section for each volume is 10 μm² per μm³ and ε is −3.7 + 8.0i for the polarisation that absorbs most. By 5 eV that cross-section has risen further, to 39. The sphere's plasmon needs ε₁ near −3.5 and a small ε₂.", "From 0.65 eV to 1.69 eV the crystal is hyperbolic: ε₁ is negative for one polarisation and positive for another, and in both larger in size than ε₂. The loss matters least at 1.04 eV, where ε is 26 + 6.9i across c and −56 + 15i along c. Its lower end is set by the positive ε₁, and just beyond it ε is 6.8 + 7.4i across c. Its upper end is set by the negative ε₁, and just beyond it ε is −7.3 + 7.4i along c."]}, "run_times": {"this_property": ["r²SCAN single point with independent-particle optics (4 atoms, 972 k-points, 34 empty bands): 6.2 min on 4 vCPUs (AMD EPYC)."]}}